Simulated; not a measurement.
{"formula": "Rb3VTe3Se", "space_group": "R3m", "property": "electric field gradients and quadrupole couplings", "method": {"name": "r²SCAN+rVV10", "program": "dft", "known_error": "In our tests on 74 crystals, 83 quadrupole couplings of various elements lay typically 10% from the measured ones, and within 25% four times in five, though small ones can be far off."}, "notes": ["The gradients are for atoms at rest. Vzz is the tensor's principal value of largest size. A coupling is the size of eQVzz/h, for the isotope's tabulated quadrupole moment Q (Stone, IAEA, INDC(NDS)-0833, 2021).", "Spin–orbit coupling is left out, which can move the gradients at and beside Te. In our tests it moved some heavy elements' by next to nothing, and Bi's in Bi₂Se₃ by over half.", "The remaining notes are on the crystal's structure and ground state.", "Without spin–orbit coupling, a narrow gap in r²SCAN+rVV10 of a compound of Sb, Te, Hg or Tl can be too wide as well as too narrow."], "values": {"sites": {"Rb": {"Vzz_1e21_V_per_m2": -5.03, "asymmetry": 0.26, "isotope": "87Rb", "quadrupole_coupling_size_MHz": 16.2, "highest_NQR_line_MHz": 8.2}, "V": {"Vzz_1e21_V_per_m2": -0.42, "asymmetry": 0.0, "Vzz_axis": "along c (towards a neighbouring Se)", "isotope": "51V", "quadrupole_coupling_size_MHz": 0.526, "highest_NQR_line_MHz": 0.113}, "Te": {"Vzz_1e21_V_per_m2": 10.8, "asymmetry": 0.49}, "Se": {"Vzz_1e21_V_per_m2": 0.97, "asymmetry": 0.0}}}, "structure": {"cell": {"a": 12.266, "c": 7.2}, "sites": [["Rb", "9b", 0.1537, 0.8463, 0], ["V", "3a", 0, 0, 0.626], ["Te", "9b", 0.1128, 0.8872, 0.515], ["Se", "3a", 0, 0, 0.9373]], "relaxed_in": "r²SCAN+rVV10", "starting_structure": "a calculated one from the Open Quantum Materials Database"}, "ground_state": {"method": "r²SCAN+rVV10", "program": "dft", "energy_above_hull_meV_per_atom": 70, "magnetic_order": "none"}, "notes_on_the_results": {"notes": ["By Löwdin's projections, V's d orbitals hold 3.75 electrons, and dxy + dx²−y² − (dxz + dyz)/2 − dz² is +0.02, with z along the axis of Vzz. These counts move charge from anions to cations, so they compare only between sites with like neighbours, and to about 0.03 electron. A positive imbalance makes Vzz more positive, but uneven p orbitals, which aren't counted, often outweigh it."]}, "run_times": {"this_property": ["r²SCAN+rVV10 single point with electric field gradients (8 atoms, 135 k-points): 43 s on 4 vCPUs (Intel Xeon).", "r²SCAN+rVV10 single point (8 atoms, 135 k-points): 28 s on 4 vCPUs (AMD EPYC).", "Together these used 4.7 vCPU-minutes."]}}